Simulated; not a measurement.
{"formula": "ZnBe2Se3", "space_group": "Cc", "property": "core-level binding energy in X-ray photoemission", "of": {"line": "Se 3d5/2"}, "method": {"name": "HSE06 without the valence electrons' spin–orbit coupling, with a core electron taken out of one atom in a supercell of 36 atoms, and the valence electrons relaxed (ΔSCF)", "program": "dft", "known_error": "In our tests without moments, this calculation in HSE06 put 15 measured lines of elements past Ti too low by 0.4 to 2.8 eV, so only differences between one element's crystals should be set against measurements."}, "notes": ["The hole leaves the supercell charged. The DFT code adds 0.40 eV for its periodic images, with the electrons' permittivity of 5.8 to 5.9 that it gives in r²SCAN.", "Counted from the valence band's top, an energy tells as much of that top as of the atom's charge, and a spectrum that is counted from the Fermi level would lie higher.", "The sites of Se are numbered as the structure lists them, and a value without a site is the mean over its atoms.", "The energies are the calculation's own, with no measured line to set their scale. In the supercell, the DFT code's search for a lower state of the electrons was off. Satellites, vibrations and surfaces are left out.", "The remaining notes are on the crystal's structure and ground state.", "The gap in r²SCAN is typically 20 to 30% too narrow, by our tests."], "values": {"binding_energy_from_the_valence_band_top_eV": 52.73, "binding_energy_from_the_valence_band_top_by_site_eV": {"Se1": 52.77, "Se2": 52.75, "Se3": 52.68}, "counted_from": "the valence band's top"}, "structure": {"cell": {"a": 6.517, "b": 11.322, "c": 6.505, "beta": 109.1}, "sites": [["Zn", "4a", 0, 0.0863, 0], ["Be", "4a", -0.0002, 0.4167, 0.0014], ["Be", "4a", 0.002, 0.2543, 0.502], ["Se", "4a", 0.1047, 0.4183, 0.3682], ["Se", "4a", 0.1349, 0.2621, 0.8701], ["Se", "4a", 0.1394, 0.0951, 0.3934]], "relaxed_in": "r²SCAN", "starting_structure": "a calculated one from the Alexandria database"}, "ground_state": {"method": "r²SCAN", "program": "dft", "energy_above_hull_meV_per_atom": 14, "magnetic_order": "none"}, "notes_on_the_results": {"notes": ["The same calculation in plain r²SCAN gives a mean of 54.03 eV. Part of that difference is the core's own, and alike in all of the element's crystals."]}, "run_times": {"this_property": ["HSE06 single point (12 atoms, 3×3×3 k-mesh): 19 s on 16 vCPUs (AMD EPYC).", "r²SCAN DFPT permittivity and Born charges with their ground state (12 atoms, 36 k-points, further k-points of its own for the field's response): 27 s on 16 vCPUs (AMD EPYC).", "pydefect, image-charge correction: 2 s on 4 vCPUs (AMD EPYC).", "HSE06 ΔSCF core-level binding energy from a ground state and a spin-polarised core-hole run, 3 runs (36 atoms, 9 k-points): 23 to 29 min each on 16 vCPUs (AMD EPYC), summing to 79 min.", "r²SCAN single point (12 atoms, 3×3×3 k-mesh): 7 s on 4 vCPUs (Intel Xeon).", "r²SCAN ΔSCF core-level binding energy from a ground state and a spin-polarised core-hole run, 3 runs (36 atoms, 9 k-points): 40 to 51 s each on 16 vCPUs, summing to 2.3 min.", "Together these used 22 vCPU-hours."]}}